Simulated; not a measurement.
{"formula": "Sc6C2NS2", "space_group": "C2/m", "property": "optical response and colour of a metal", "method": {"name": "r²SCAN", "program": "dft", "known_error": "In our tests on 21 metals, its reflectance near 633 nm missed the measured one by 4 percentage points in the median, but by 19 to 28 in copper, TiN and AuAl₂, and in an earlier test by 38 in VN."}, "notes": ["The spectrum is that of independent particles, without local fields or spin–orbit coupling. The free electrons' damping isn't calculated, but taken as 0.1 eV. The transitions between bands are smeared by 0.1 eV, and their lifetimes, which would smooth peaks and dips, are left out.", "A reflectance is a flat surface's at normal incidence, and the colour is that of its mirror reflection in daylight. They and ε are means over polarisations. The film is free-standing and has that mean ε, and the sunlight is AM1.5G. The sphere is far smaller than the wavelength, and a value for a range is a mean over photon energy.", "The lowest plasmon is taken as the first energy at which ε₁ rises through zero with an ε₂ under 2, or under 5 if that zero is sharp. The strongest peak of energy loss can lie far higher. Over 8 eV ε₁ often grazes zero, so the plasmon can be many eV wide, and another zero could have counted. Its energy hasn't been tested against measurement."], "values": {"unscreened_plasma_energy_of_free_electrons_eV": 2.67, "least_unscreened_plasma_energy_over_polarisations_eV": 2.25, "polarisation_of_plasmon_and_onset": "in the direction in which the crystal conducts best", "lowest_plasmon_eV": 12.51, "interband_onset_eV": null, "reflectance_percent": {"450 nm": 32, "550 nm": 36, "633 nm": 33, "650 nm": 32}, "permittivity_at_633_nm": {"ε1": 9.4, "ε2": 7.4}, "interband_ε2": {"0.5 eV": 22, "0.75 eV": 16, "1 eV": 8.9, "1.25 eV": 4.6, "1.5 eV": 3.6, "2 eV": 7.7, "3 eV": 6.5, "5 eV": 7.2}, "colour_CIELAB": {"L*": 66, "a*": -5, "b*": 4, "C*": 6}, "sunlight_absorbed_by_an_opaque_piece_percent": 64, "daylight_through_a_10_nm_film_percent": 41, "width_of_hyperbolic_range_eV": 0.0, "absorption_of_a_small_sphere_in_water_um2_per_um3": {"400 to 700 nm": 14, "700 to 1350 nm": 10}, "mean_interband_ε2_from_800_to_2500_nm": 10}, "structure": {"cell": {"a": 5.86, "b": 10.109, "c": 6.161, "beta": 108.58}, "sites": [["Sc", "4i", 0.2624, 0, 0.7954], ["Sc", "8j", 0.2357, 0.1664, 0.2088], ["C", "4g", 0, 0.3317, 0], ["N", "2a", 0, 0, 0], ["S", "4h", 0, 0.1663, 0.5]], "relaxed_in": "r²SCAN", "starting_structure": "a calculated one from the Alexandria database"}, "ground_state": {"method": "r²SCAN", "program": "dft", "energy_above_hull_meV_per_atom": 6, "magnetic_order": "none"}, "notes_on_the_results": {"notes": ["The free electrons' plasma energy is 2.67 eV (3.0 nearly perpendicular to the bc plane, 2.7 along b and 2.2 at 8° from c). The plasmon is given for light polarised in the direction in which the crystal conducts best. That polarisation's ε₁ first rises through zero at 1.26 eV, but with an ε₂ of 3.8 that is too damped to count as a plasmon. With such a loss a zero counts only if its width is under a fifth of its energy, and this one's width is 0.32 eV. The lowest zero that is sharp, or has little loss, is the plasmon at 12.51 eV.", "Up to 8 eV, the mean ε₂ of the transitions between bands has local peaks of 10 at 2.4 eV and 8.9 at 4.2 eV. For light polarised in the direction in which the crystal conducts best, the ε₂ of the transitions between bands is already over 1 at 0.3 eV, the lowest energy that is looked at, so no onset is given. A clear window, in which it stays under 1 just above the plasmon, is looked for only where the plasmon lies under 5 eV.", "Between 0.5 and 5 eV, a small sphere of it in water absorbs with its most prominent peak at 1.20 eV, where its cross-section for each volume is 18 μm² per μm³ and ε is −1.5 + 4.2i for the polarisation that absorbs most. By 5 eV that cross-section has risen further, to 41. The sphere's plasmon needs ε₁ near −3.5 and a small ε₂.", "From 6.53 eV to 7.38 eV, ε₁ is negative for one polarisation and positive for another, and that is the widest of several such stretches. But to count as hyperbolic it has to be larger in size than ε₂ in both, and no such range is 0.05 eV wide. Within that stretch it comes nearest at 6.87 eV, where ε is −0.56 + 6.1i along b and 0.69 + 7.3i at 48° from c."]}, "run_times": {"this_property": ["r²SCAN single point with independent-particle optics (11 atoms, 360 k-points, 180-point k-mesh for the optics, 130 bands, k·p interpolation between the k-points): 38 s on 16 vCPUs (AMD EPYC)."]}}